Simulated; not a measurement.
{"material": "amorphous Mg₀.₉Al₀.₁O₀.₆₄N₀.₂₇ on 4H-SiC", "family": "amorphous insulators on GaN and silicon carbide", "design": {"channel": "4H-SiC", "host": "Mg", "guest": "Al", "share": 0.1, "nitrogen": 0.3}, "what": "one cell of amorphous Mg₀.₉Al₀.₁O₀.₆₄N₀.₂₇", "formula": "Al7Mg63N19O45", "method": "Quenched from the melt with the learned potential PET-MAD, which also gave the vibrations, and relaxed with its cell in r²SCAN (our DFT code). The gap with vibrations is from one snapshot, so its difference from the gap at rest is noisy. A gap is at Γ. It passes over one filled level for every 20 anions, and up to as many empty ones that are spread over fewer than ten atoms. The optical permittivity is from r²SCAN in VASP.", "check_against_measurements": {"summary": "Barriers for holes were compared with 18 photoemission values from three groups, mostly of simple oxides on GaN. A change of insulator within one group's values was 0.63 eV off, against 1.03 eV for predicting no change, but among the metal oxides alone it was hardly better than predicting no change. Barriers for electrons failed the same check (1.6 eV off, no better than no change), and oxynitrides, the interface's own dipole and the other properties are unchecked.", "properties": {"barrier for holes": {"bar": "missed, with an error in a change of 0.63 eV, where 0.5 was allowed and predicting no change gives 1.03", "least_change_taken_as_resolved": "0.65 eV"}}, "failed": {"barrier for electrons": "an error in a change of 1.63 eV, against a bar of 0.50 and 1.60 for predicting no change"}}, "known_limit": "Against 12 measured cases on GaN and SiC, ten of this method's conduction edges were within about 0.8 eV, as often high as low. MgO's was about 3 eV too low, and that of an oxide of Al and Ti 1.5 eV too high. So a change in the barrier for electrons between insulators was no better than predicting none.", "caveats": ["By our own rule, a cell is partly crystallised if its cations' strongest Bragg peak is over half a perfect crystal's. Glassy ones have 0.15 to 0.4 of it, and some lie between.", "The hybrid's gaps of these glasses can miss those of real films by about 2 eV either way. Silica's is 9.9 eV against a measured 8.9 (Afanas'ev and Stesmans, 2000), and MgO's barriers on GaN are 2.3 eV for holes and 0.1 for electrons, against a measured 1.2 and 2.8 (Supardan and colleagues, 2019)."], "quench_ps": 13.8, "partly_crystallised": false, "density_g_cm3": 2.814, "optical_permittivity_zz": 3.521, "gap_ev": {"r2scan": 2.058, "hse06": 2.748, "dielectric_dependent_pbe0": 3.726, "dielectric_dependent_pbe0_with_vibrations": 3.462}, "cations": {"Al": {"anions_around": 4.0, "median_bond_angstrom": 1.841}, "Mg": {"anions_around": 4.349, "median_bond_angstrom": 2.06}}, "largest_force_left_ev_angstrom": 0.026, "structure_from_learned_potential": {"lattice_angstrom": [[11.7, 0.0, 0.0], [0.0, 11.7, 0.0], [0.0, 0.0, 11.7]], "sites_fractional": [["Al", 0.2018, 0.8053, 0.0545], ["Mg", 0.3255, 0.2924, 0.8336], ["O", 0.9662, 0.3185, 0.8374], ["Mg", 0.0886, 0.4385, 0.1931], ["O", 0.0703, 0.3569, 0.6097], ["N", 0.1447, 0.033, 0.6103], ["N", 0.8129, 0.4105, 0.5023], ["O", 0.5847, 0.0931, 0.3394], ["Mg", 0.2527, 0.4013, 0.6215], ["Mg", 0.6352, 0.9538, 0.9107], ["O", 0.2009, 0.5426, 0.6966], ["O", 0.245, 0.2262, 0.705], ["Mg", 0.2922, 0.7537, 0.8118], ["N", 0.4688, 0.5786, 0.8475], ["Mg", 0.3924, 0.7763, 0.4817], ["O", 0.0063, 0.5468, 0.0854], ["O", 0.3995, 0.4109, 0.7055], ["Al", 0.6036, 0.144, 0.4819], ["Mg", 0.0122, 0.9402, 0.204], ["O", 0.8137, 0.1919, 0.1332], ["N", 0.5104, 0.3693, 0.3271], ["O", 0.6, 0.7337, 0.6765], ["Mg", 0.4848, 0.0724, 0.7915], ["Al", 0.4652, 0.4811, 0.4371], ["Mg", 0.9036, 0.1523, 0.8552], ["Mg", 0.2419, 0.8944, 0.6583], ["Mg", 0.67, 0.4291, 0.3779], ["Mg", 0.2161, 0.7965, 0.3341], ["O", 0.74, 0.1877, 0.8699], ["Mg", 0.991, 0.7153, 0.7157], ["Mg", 0.3052, 0.5287, 0.833], ["O", 0.1979, 0.6381, 0.4071], ["Mg", 0.1071, 0.141, 0.0077], ["O", 0.9828, 0.5768, 0.8214], ["Mg", 0.7189, 0.1223, 0.7083], ["O", 0.4493, 0.6095, 0.1451], ["Mg", 0.0809, 0.6376, 0.9464], ["Mg", 0.973, 0.3998, 0.9869], ["O", 0.5851, 0.8465, 0.2238], ["Al", 0.0522, 0.6067, 0.4013], ["Mg", 0.6859, 0.6534, 0.5568], ["O", 0.8083, 0.4247, 0.001], ["Mg", 0.8127, 0.5816, 0.7934], ["Mg", 0.1977, 0.6698, 0.586], ["Mg", 0.8881, 0.3899, 0.3512], ["Mg", 0.0819, 0.4442, 0.7764], ["Mg", 0.6547, 0.7988, 0.0792], ["N", 0.5026, 0.0537, 0.9707], ["O", 0.7582, 0.9223, 0.0117], ["N", 0.8441, 0.9491, 0.2644], ["Mg", 0.2249, 0.3418, 0.0465], ["Mg", 0.456, 0.4373, 0.1726], ["Mg", 0.8802, 0.0313, 0.4118], ["N", 0.2666, 0.4378, 0.1855], ["O", 0.4922, 0.9089, 0.5208], ["N", 0.3746, 0.11, 0.2414], ["N", 0.7051, 0.4525, 0.7549], ["Mg", 0.0514, 0.9008, 0.8735], ["O", 0.4381, 0.1579, 0.5132], ["N", 0.0372, 0.8115, 0.0271], ["Mg", 0.6553, 0.9044, 0.5608], ["Mg", 0.4363, 0.6678, 0.9897], ["Mg", 0.811, 0.7758, 0.284], ["O", 0.8925, 0.1445, 0.6708], ["Mg", 0.244, 0.4892, 0.3528], ["N", 0.5285, 0.8089, 0.9525], ["N", 0.0496, 0.4527, 0.3634], ["Mg", 0.432, 0.0123, 0.3942], ["N", 0.5857, 0.5052, 0.5349], ["Mg", 0.0781, 0.2933, 0.4454], ["Mg", 0.4864, 0.8596, 0.6919], ["Mg", 0.2634, 0.1436, 0.5588], ["O", 0.5647, 0.3038, 0.0887], ["Mg", 0.9777, 0.994, 0.6741], ["Mg", 0.222, 0.0757, 0.7976], ["N", 0.6533, 0.2471, 0.5887], ["O", 0.0581, 0.3038, 0.0954], ["Al", 0.4157, 0.9204, 0.9437], ["O", 0.2123, 0.8301, 0.5071], ["O", 0.8029, 0.708, 0.13], ["N", 0.2538, 0.6757, 0.9653], ["O", 0.734, 0.7846, 0.4443], ["O", 0.9605, 0.9175, 0.5157], ["N", 0.6365, 0.9685, 0.7327], ["N", 0.3036, 0.9236, 0.0558], ["O", 0.9604, 0.7037, 0.3295], ["Mg", 0.791, 0.3479, 0.8525], ["O", 0.2065, 0.4112, 0.8947], ["Mg", 0.4816, 0.7161, 0.2714], ["Mg", 0.789, 0.0328, 0.1253], ["Mg", 0.7629, 0.8184, 0.7494], ["Mg", 0.9569, 0.4779, 0.5653], ["O", 0.1808, 0.7269, 0.1876], ["Mg", 0.6746, 0.9494, 0.3294], ["O", 0.2643, 0.1967, 0.9674], ["O", 0.1397, 0.792, 0.7507], ["O", 0.92, 0.8681, 0.775], ["Al", 0.1089, 0.9412, 0.4869], ["Mg", 0.5407, 0.4281, 0.8123], ["O", 0.4351, 0.6269, 0.4032], ["Mg", 0.2027, 0.0885, 0.2754], ["O", 0.3593, 0.7305, 0.6478], ["N", 0.3544, 0.9449, 0.7889], ["O", 0.0199, 0.6382, 0.5487], ["Mg", 0.825, 0.5446, 0.1144], ["O", 0.727, 0.0428, 0.492], ["N", 0.0571, 0.0751, 0.8535], ["O", 0.494, 0.2432, 0.8097], ["Al", 0.6912, 0.4072, 0.6065], ["Mg", 0.8323, 0.2365, 0.5358], ["Mg", 0.8625, 0.7962, 0.9852], ["O", 0.8294, 0.689, 0.6481], ["Mg", 0.8958, 0.7613, 0.5029], ["O", 0.2083, 0.2004, 0.4092], ["O", 0.3291, 0.4108, 0.4719], ["Mg", 0.4277, 0.9286, 0.1837], ["O", 0.7749, 0.4407, 0.2419], ["Mg", 0.7305, 0.3313, 0.1172], ["Mg", 0.0122, 0.6966, 0.1643], ["Mg", 0.2775, 0.5991, 0.1288], ["Mg", 0.585, 0.2027, 0.9527], ["Mg", 0.3583, 0.1015, 0.0637], ["Mg", 0.4828, 0.2796, 0.6361], ["O", 0.3756, 0.8493, 0.3236], ["Mg", 0.5276, 0.2073, 0.2283], ["Mg", 0.9617, 0.1983, 0.2028], ["Mg", 0.5981, 0.6898, 0.8447], ["O", 0.0754, 0.0858, 0.161], ["O", 0.7582, 0.7113, 0.8823], ["O", 0.1233, 0.9467, 0.336], ["Mg", 0.4747, 0.5972, 0.6663], ["Mg", 0.0587, 0.214, 0.708], ["O", 0.9332, 0.2111, 0.3862], ["Mg", 0.362, 0.2648, 0.3712]]}, "structure_after_r2scan": {"lattice_angstrom": [[11.73, -0.043, 0.138], [-0.043, 11.637, -0.152], [0.138, -0.152, 11.701]], "sites_fractional": [["Al", 0.1992, 0.8056, 0.0529], ["Mg", 0.3265, 0.2972, 0.8297], ["O", 0.9642, 0.3192, 0.8366], ["Mg", 0.088, 0.4394, 0.1921], ["O", 0.0701, 0.3558, 0.6104], ["N", 0.1397, 0.0359, 0.6109], ["N", 0.8145, 0.4132, 0.5053], ["O", 0.588, 0.0962, 0.3378], ["Mg", 0.254, 0.4013, 0.6214], ["Mg", 0.6346, 0.9576, 0.9133], ["O", 0.2008, 0.5441, 0.6979], ["O", 0.2438, 0.227, 0.7062], ["Mg", 0.2882, 0.7567, 0.8086], ["N", 0.4662, 0.579, 0.8464], ["Mg", 0.3922, 0.7766, 0.4801], ["O", 0.0063, 0.5447, 0.0853], ["O", 0.3993, 0.409, 0.7037], ["Al", 0.606, 0.1388, 0.4828], ["Mg", 0.0165, 0.9401, 0.2046], ["O", 0.8191, 0.1908, 0.1346], ["N", 0.51, 0.3695, 0.3248], ["O", 0.5985, 0.7328, 0.6758], ["Mg", 0.4859, 0.0717, 0.7914], ["Al", 0.4659, 0.4826, 0.4358], ["Mg", 0.9023, 0.1542, 0.8562], ["Mg", 0.239, 0.901, 0.6599], ["Mg", 0.6692, 0.4249, 0.3801], ["Mg", 0.2185, 0.7973, 0.3322], ["O", 0.7381, 0.1897, 0.87], ["Mg", 0.9899, 0.7167, 0.7145], ["Mg", 0.3005, 0.5331, 0.8359], ["O", 0.1999, 0.6388, 0.4014], ["Mg", 0.1026, 0.1429, 0.0121], ["O", 0.9802, 0.579, 0.8189], ["Mg", 0.719, 0.1223, 0.7087], ["O", 0.447, 0.6117, 0.1421], ["Mg", 0.0782, 0.6378, 0.9449], ["Mg", 0.9716, 0.3956, 0.9889], ["O", 0.5907, 0.8462, 0.2227], ["Al", 0.0545, 0.6067, 0.3999], ["Mg", 0.6859, 0.6495, 0.5563], ["O", 0.8077, 0.4231, 0.0035], ["Mg", 0.8108, 0.5841, 0.7921], ["Mg", 0.1983, 0.6702, 0.586], ["Mg", 0.8899, 0.3925, 0.3537], ["Mg", 0.0799, 0.4428, 0.7757], ["Mg", 0.6568, 0.7959, 0.0737], ["N", 0.4997, 0.0572, 0.9697], ["O", 0.7575, 0.9236, 0.0111], ["N", 0.8484, 0.9481, 0.2641], ["Mg", 0.2223, 0.3425, 0.0418], ["Mg", 0.4554, 0.4378, 0.1724], ["Mg", 0.8826, 0.0263, 0.4156], ["N", 0.2656, 0.4379, 0.1808], ["O", 0.4938, 0.9099, 0.5189], ["N", 0.3774, 0.1094, 0.2426], ["N", 0.7044, 0.4528, 0.7562], ["Mg", 0.052, 0.9021, 0.8741], ["O", 0.439, 0.1572, 0.5132], ["N", 0.0364, 0.8119, 0.026], ["Mg", 0.6555, 0.899, 0.5588], ["Mg", 0.4326, 0.6716, 0.9888], ["Mg", 0.8099, 0.7752, 0.2847], ["O", 0.8918, 0.1419, 0.6705], ["Mg", 0.2439, 0.4859, 0.3505], ["N", 0.5267, 0.8124, 0.9541], ["N", 0.0524, 0.4507, 0.3636], ["Mg", 0.434, 0.0111, 0.3921], ["N", 0.584, 0.501, 0.5363], ["Mg", 0.0791, 0.2931, 0.4457], ["Mg", 0.4844, 0.8583, 0.6894], ["Mg", 0.2634, 0.1427, 0.56], ["O", 0.5665, 0.3052, 0.0893], ["Mg", 0.9758, 0.9912, 0.6769], ["Mg", 0.2253, 0.0833, 0.8121], ["N", 0.656, 0.2447, 0.588], ["O", 0.0565, 0.3023, 0.0942], ["Al", 0.4136, 0.9225, 0.9426], ["O", 0.2151, 0.8322, 0.5076], ["O", 0.8069, 0.7075, 0.1288], ["N", 0.2517, 0.6753, 0.9618], ["O", 0.7352, 0.7782, 0.4453], ["O", 0.9599, 0.9128, 0.5173], ["N", 0.6373, 0.9672, 0.7331], ["N", 0.3003, 0.9251, 0.0554], ["O", 0.9582, 0.6981, 0.3311], ["Mg", 0.7903, 0.3504, 0.8524], ["O", 0.2029, 0.4114, 0.8933], ["Mg", 0.4854, 0.717, 0.2697], ["Mg", 0.7944, 0.0309, 0.1269], ["Mg", 0.761, 0.8196, 0.7499], ["Mg", 0.959, 0.4795, 0.569], ["O", 0.1769, 0.7292, 0.1856], ["Mg", 0.6773, 0.953, 0.3275], ["O", 0.2632, 0.1944, 0.9633], ["O", 0.1382, 0.7944, 0.7491], ["O", 0.9182, 0.867, 0.7805], ["Al", 0.1085, 0.9397, 0.4886], ["Mg", 0.5401, 0.4288, 0.8127], ["O", 0.4423, 0.6284, 0.4022], ["Mg", 0.2054, 0.088, 0.2788], ["O", 0.3595, 0.7294, 0.6459], ["N", 0.3526, 0.9459, 0.7893], ["O", 0.0233, 0.6392, 0.5485], ["Mg", 0.826, 0.5431, 0.1183], ["O", 0.7246, 0.0357, 0.4876], ["N", 0.0552, 0.0763, 0.857], ["O", 0.4933, 0.2449, 0.8093], ["Al", 0.6906, 0.4074, 0.6074], ["Mg", 0.8354, 0.2387, 0.5387], ["Mg", 0.8638, 0.7977, 0.9812], ["O", 0.8287, 0.6878, 0.6477], ["Mg", 0.8955, 0.756, 0.5011], ["O", 0.211, 0.2012, 0.4136], ["O", 0.3282, 0.4156, 0.4704], ["Mg", 0.4277, 0.9286, 0.179], ["O", 0.7773, 0.4393, 0.2456], ["Mg", 0.7323, 0.3282, 0.1187], ["Mg", 0.0081, 0.6983, 0.1633], ["Mg", 0.2754, 0.6005, 0.1278], ["Mg", 0.5829, 0.2062, 0.9511], ["Mg", 0.3554, 0.1039, 0.0655], ["Mg", 0.4859, 0.2782, 0.6356], ["O", 0.3783, 0.8491, 0.3208], ["Mg", 0.5285, 0.2078, 0.2276], ["Mg", 0.9625, 0.1962, 0.2096], ["Mg", 0.5947, 0.6909, 0.8422], ["O", 0.0797, 0.0872, 0.1657], ["O", 0.7527, 0.7131, 0.8839], ["O", 0.1243, 0.9459, 0.3382], ["Mg", 0.4718, 0.593, 0.6652], ["Mg", 0.0624, 0.2073, 0.7044], ["O", 0.9345, 0.2096, 0.3889], ["Mg", 0.3656, 0.263, 0.3748]]}, "run_times": ["r²SCAN and HSE06 on the channel's crystal in our DFT code (8 atoms): 8 s on 16 vCPUs (Intel Xeon).", "melt, quench and vibrations of the glass with PET-MAD, 6 runs (134 atoms): 2,423 to 3,754 s each on 4 vCPUs (AMD EPYC).", "r²SCAN relaxation of the glass in our DFT code, 6 runs (134 atoms): 87 to 410 s each on 16 vCPUs (AMD EPYC, Intel Xeon).", "levels of the glass in our DFT code, once with HSE06 and twice with dielectric-dependent PBE0, 6 runs (134 atoms): 438 to 1,055 s each on 16 vCPUs (Intel Xeon).", "melt and quench of the insulator on the channel with PET-MAD, 10 runs (312 atoms): 592 to 1,809 s each on 16 vCPUs (AMD EPYC, Intel Xeon).", "r²SCAN relaxation of the stack in our DFT code, 10 runs (408 atoms): 209 to 446 s each on 16 vCPUs (AMD EPYC, Intel Xeon)."]}